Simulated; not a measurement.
{"formula": "YFeO3", "space_group": "Pnma", "property": "the electronic and static permittivities, Born charges and optical vibrations at Γ", "method": {"name": "a repeat of the dielectric response, starting from the crystal as relaxed in r²SCAN+U (U = 2.5 eV on Fe)", "program": "VASP 6.6.1", "run_in": "PBEsol+U", "the_first_calculation_was_run_in": "PBEsol+U", "as_run": ["VASP calculated the response to a field by perturbation theory, and the vibrations at Γ from displacements in PBEsol+U, for the crystal as our DFT code relaxed it, in its magnetic order."], "by_quantity": ["birefringence: PBEsol+U, of the electrons alone, at long wavelengths, on the crystal relaxed again in that; in size", "electronic permittivity, static permittivity: PBEsol+U, on the crystal relaxed again in that", "refractive index: PBEsol+U, of the electrons alone, at long wavelengths, on the crystal relaxed again in that"], "the_first_calculation_in_general": "Perturbation theory gives the electronic permittivity and Born charges, without dispersion corrections. Where it can't take the ground state's functional, the crystal is relaxed in another. Harmonic vibrations give the ions' part. Against measurements, r²SCAN's electronic permittivity was typically 5% off (HSE06's 2%), at worst 31% high or 66% low, and the top frequency 3%. Across 120 crystals, r²SCAN's static permittivity was typically 4% off below 20, and 21% above. Our DFT code gives the electrons' response and force constants. A repeat uses VASP. Our own scripts take slopes where VASP gives only forces or Berry phases, impose symmetry and sum rules, find the modes, and apply Gonze and Lee's formulas.", "caveats": ["VASP's response to a field is on a fixed k-mesh, and unlike our DFT code's has no test of its own error."]}, "notes": ["VASP calculated the response to a field by perturbation theory, and the vibrations at Γ from displacements in PBEsol+U, for the crystal as our DFT code relaxed it, in its magnetic order.", "VASP's response to a field is on a fixed k-mesh, and unlike our DFT code's has no test of its own error."], "values": {"electronic_permittivity": 6.18, "static_permittivity": 26.3, "refractive_index": 2.486, "birefringence": 0.077, "lowest_optical_vibration_at_Γ_in_cm⁻¹": 93, "highest_vibration_at_Γ_without_the_longitudinal_shift_in_cm⁻¹": 630, "highest_vibration_at_Γ_with_the_longitudinal_shift_in_cm⁻¹": 635}, "structure": {"cell": {"a": 5.601, "b": 7.629, "c": 5.285}, "sites": [["Y", "4c", 0.0687, 0.25, 0.4811], ["Fe", "4a", 0, 0, 0], ["O", "4c", 0.459, 0.25, 0.6127], ["O", "8d", 0.1958, 0.558, 0.6929]], "relaxed_in": "r²SCAN+U (U = 2.5 eV on Fe)", "starting_structure": "a measured one from the Crystallography Open Database"}, "notes_on_the_results": {"notes": ["Electronic permittivity ε∞, with the ions held: 6.39 along a, 6.01 along b and 6.13 along c, with a mean of 6.18. Well below the gap and above the vibrations, the mean gives a refractive index of 2.486, and the birefringence is 0.077.", "Born charges in e, as means over directions: Y +3.86, Fe +4.01, O1 −2.64 (principal values −3.20, −2.79 and −1.94), O2 −2.62 (principal values −3.37, −2.35 and −2.14).", "Static permittivity, with the ions free and the cell held: 24.6 along a, 28.0 along b and 26.4 along c, with a mean of 26.3. Of the 20.1 that the ions add to the mean, 3.00 comes from the vibration at 314 cm⁻¹ (kinetic energy 53% Fe and 45% O), 2.53 from that at 250 cm⁻¹ (66% Fe and 31% O) and 2.19 from that at 237 cm⁻¹ (53% O and 39% Fe). The lowest vibration that adds 0.1 or more is at 159 cm⁻¹ (54% Fe and 42% O), and adds 2.11. The polar vibrations' mean frequency, weighted by what each adds and taken over inverse squares, is 234 cm⁻¹.", "Optical vibrations at Γ, without the longitudinal shift, run from 93 to 630 cm⁻¹, and number 57. The lowest one's kinetic energy is 61% Y, 23% O and 16% Fe, and the highest one's 100% O. With the field that a long polar wave brings, the highest frequency in any direction is 635 cm⁻¹, and that vibration's kinetic energy is 79% O and 14% Fe."]}, "run_times": {"this_calculation": ["VASP, PBEsol+U DFPT permittivity and Born charges with their ground state (20 atoms, 180 k-points, spin-polarised): 3.6 h on 16 vCPUs (AMD EPYC).", "VASP, PBEsol+U forces in one displaced cell for Γ phonons, 17 runs (20 atoms, 72 k-points, spin-polarised): 7.4 to 57 min each on 16 vCPUs, summing to 4.3 h.", "Together these used 127 vCPU-hours."]}}